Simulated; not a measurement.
{"formula": "La3IrIn3Si2", "space_group": "P-62m", "property": "optical response and colour of a metal", "method": {"name": "r²SCAN", "program": "dft", "known_error": "In our tests on 21 metals, its reflectance near 633 nm missed the measured one by 4 percentage points in the median, but by 19 to 28 in copper, TiN and AuAl₂, and in an earlier test by 38 in VN."}, "notes": ["The spectrum is that of independent particles, without local fields or spin–orbit coupling. The free electrons' damping isn't calculated, but taken as 0.1 eV. The transitions between bands are smeared by 0.1 eV, and their lifetimes, which would smooth peaks and dips, are left out.", "A reflectance is a flat surface's at normal incidence, and the colour is that of its mirror reflection in daylight. They and ε are means over polarisations. The film is free-standing and has that mean ε, and the sunlight is AM1.5G. The sphere is far smaller than the wavelength, and a value for a range is a mean over photon energy. The dip is the lowest clear local minimum from 390 to 750 nm, and its place is only rough.", "r²SCAN misplaces the f levels of La, so the transitions from or to them are unreliable.", "The lowest plasmon is taken as the first energy at which ε₁ rises through zero with an ε₂ under 2, or under 5 if that zero is sharp. The strongest peak of energy loss can lie far higher. Over 8 eV ε₁ often grazes zero, so the plasmon can be many eV wide, and another zero could have counted. Its energy hasn't been tested against measurement."], "values": {"unscreened_plasma_energy_of_free_electrons_eV": 2.41, "least_unscreened_plasma_energy_over_polarisations_eV": 2.05, "polarisation_of_plasmon_and_onset": "along c", "lowest_plasmon_eV": 13.05, "interband_onset_eV": null, "reflectance_percent": {"450 nm": 52, "550 nm": 48, "633 nm": 53, "650 nm": 53}, "permittivity_at_633_nm": {"ε1": 5.8, "ε2": 25}, "dip_in_reflectance": {"wavelength_nm": 570, "reflectance_percent": 48}, "interband_ε2": {"0.5 eV": 12, "0.75 eV": 9.2, "1 eV": 16, "1.25 eV": 21, "1.5 eV": 30, "2 eV": 23, "3 eV": 20, "5 eV": 7.6}, "colour_CIELAB": {"L*": 76, "a*": 3, "b*": -3, "C*": 4}, "sunlight_absorbed_by_an_opaque_piece_percent": 49, "daylight_through_a_10_nm_film_percent": 21, "width_of_hyperbolic_range_eV": 0.0, "absorption_of_a_small_sphere_in_water_um2_per_um3": {"400 to 700 nm": 10, "700 to 1350 nm": 3.1}, "mean_interband_ε2_from_800_to_2500_nm": 17}, "structure": {"cell": {"a": 7.477, "c": 4.499}, "sites": [["La", "3f", 0.4058, 0, 0], ["Ir", "1a", 0, 0, 0], ["In", "3g", 0.7618, 0, 0.5], ["Si", "2d", "1/3", "2/3", 0.5]], "relaxed_in": "r²SCAN", "starting_structure": "a guess, made by putting other elements into a known structure and scaling its cell"}, "ground_state": {"method": "r²SCAN", "program": "dft", "energy_above_hull_meV_per_atom": 93, "magnetic_order": "none"}, "notes_on_the_results": {"notes": ["The free electrons' plasma energy is 2.41 eV (2.1 across c and 3.0 along c). The plasmon is given for light polarised along c, where the crystal conducts best. That polarisation's ε₁ first rises through zero at 0.56 eV, but with an ε₂ of 6.2 that is too damped to count as a plasmon. The lowest zero that is sharp, or has little loss, is the plasmon at 13.05 eV.", "Up to 8 eV, the mean ε₂ of the transitions between bands has a local peak of 30 at 1.6 eV. For light polarised along c, the ε₂ of the transitions between bands is already over 1 at 0.3 eV, the lowest energy that is looked at, so no onset is given. A clear window, in which it stays under 1 just above the plasmon, is looked for only where the plasmon lies under 5 eV.", "At 633 nm, by axis, ε is 6.0 + 30i across c and 5.6 + 15i along c. Depending on the polarisation, it reflects 57% across c and 44% along c, a contrast of 13 points.", "The absorption of a small sphere of it in water has no strong, clear peak between 0.5 and 5 eV, but rises to 65 μm² per μm³ by 5 eV. The sphere's plasmon needs ε₁ near −3.5 and a small ε₂.", "From 4.95 eV to 5.27 eV, ε₁ is negative for one polarisation and positive for another, and that is the widest of several such stretches. But to count as hyperbolic it has to be larger in size than ε₂ in both, and no such range is 0.05 eV wide. Within that stretch it comes nearest at 5.16 eV, where ε is −4.6 + 6.5i across c and 0.46 + 8.4i along c."]}, "run_times": {"this_property": ["r²SCAN single point with independent-particle optics (9 atoms, 360 k-points, 153 bands, k·p interpolation between the k-points): 2.1 min on 4 vCPUs (AMD EPYC)."]}}